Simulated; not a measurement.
{"material": "amorphous Ga₂Zr₂O₇ on InGaAs₂", "family": "amorphous insulators on silicon, germanium and other cubic channels", "design": {"channel": "InGaAs2", "host": "Ga", "guest": "Zr", "share": 0.5, "nitrogen": 0}, "what": "one cell of amorphous Ga₂Zr₂O₇", "formula": "Ga20Zr20O70", "method": "Quenched from the melt with the learned potential PET-MAD, which also gave the vibrations, and relaxed with its cell in r²SCAN (our DFT code). The gap with vibrations is from one snapshot, so its difference from the gap at rest is noisy. A gap is at Γ. It passes over one filled level for every 20 anions, and up to as many empty ones that are spread over fewer than ten atoms. The optical permittivity is from r²SCAN in VASP.", "check_against_measurements": {"summary": "This method failed its check, against internal photoemission from one group on 12 channels and photoemission from seven groups on silicon. Between channels, a change in the insulator's conduction edge over the channel's valence edge was 0.68 eV off (root mean square), where 0.5 was allowed and predicting no change gives 0.70. A change of insulator was 0.69 eV off for electrons, against 0.64, and 0.87 for holes, against 0.92. Without silica, both were about twice as far off as predicting no change. Against internal photoemission, the conduction edges of insulators other than silica lay 0.5 eV too low on silicon, on average, and 0.5 eV too high on germanium. Barriers for holes were 0.7 eV too high on average, and Al₂O₃'s and HfO₂'s on silicon 0.9 to 2.3 eV too high. Nine of the alloy channels weren't compared, SiGe among them. The channel's gap, which the barrier for electrons subtracts, is unchecked, as are the density, the permittivity and the bonds.", "properties": {}}, "caveats": ["By our own rule, a cell is partly crystallised if its cations' strongest Bragg peak is over half a perfect crystal's. Glassy ones have 0.15 to 0.4 of it, and some lie between.", "The hybrid's gaps of these glasses can miss those of real films by about 2 eV either way. Silica's is 9.9 eV against a measured 8.9 (Afanas'ev and Stesmans, 2000)."], "quench_ps": 13.8, "partly_crystallised": false, "density_g_cm3": 5.117, "optical_permittivity_zz": 4.055, "gap_ev": {"r2scan": 4.003, "hse06": 5.088, "dielectric_dependent_pbe0": 5.799, "dielectric_dependent_pbe0_with_vibrations": 5.631}, "cations": {"Ga": {"anions_around": 4.5, "median_bond_angstrom": 1.885}, "Zr": {"anions_around": 6.2, "median_bond_angstrom": 2.119}}, "largest_force_left_ev_angstrom": 0.028, "structure_from_learned_potential": {"lattice_angstrom": [[11.199, 0.0, 0.0], [0.0, 11.199, 0.0], [0.0, 0.0, 11.199]], "sites_fractional": [["Ga", 0.9519, 0.1092, 0.1134], ["O", 0.5757, 0.7763, 0.1496], ["O", 0.5947, 0.1086, 0.0757], ["Ga", 0.7716, 0.4195, 0.2791], ["O", 0.4509, 0.381, 0.7786], ["O", 0.5308, 0.3628, 0.0706], ["O", 0.4517, 0.5402, 0.981], ["Zr", 0.9926, 0.4712, 0.48], ["O", 0.5041, 0.0581, 0.5051], ["O", 0.0601, 0.1221, 0.5443], ["O", 0.7436, 0.2919, 0.1811], ["O", 0.0512, 0.4504, 0.0678], ["O", 0.8341, 0.719, 0.1771], ["O", 0.7606, 0.4526, 0.9027], ["Zr", 0.2694, 0.07, 0.0928], ["Ga", 0.0514, 0.0314, 0.8724], ["Zr", 0.5766, 0.8917, 0.4343], ["O", 0.9519, 0.6467, 0.9653], ["Ga", 0.9742, 0.5958, 0.1404], ["Zr", 0.3922, 0.7798, 0.1816], ["O", 0.3436, 0.6, 0.6971], ["Ga", 0.6825, 0.6772, 0.2311], ["Ga", 0.9783, 0.7767, 0.5198], ["O", 0.3082, 0.2051, 0.9572], ["Zr", 0.64, 0.7774, 0.7726], ["O", 0.2139, 0.5103, 0.864], ["O", 0.9939, 0.8792, 0.6541], ["O", 0.482, 0.7973, 0.8744], ["O", 0.9783, 0.3547, 0.8857], ["Zr", 0.3743, 0.649, 0.8682], ["Zr", 0.1279, 0.3708, 0.2252], ["O", 0.6507, 0.4993, 0.5785], ["O", 0.5974, 0.7877, 0.5905], ["O", 0.9838, 0.264, 0.1592], ["Ga", 0.5975, 0.9515, 0.1403], ["Ga", 0.1785, 0.1432, 0.6571], ["O", 0.7529, 0.729, 0.9054], ["Zr", 0.7159, 0.6478, 0.5148], ["O", 0.8391, 0.4934, 0.1434], ["O", 0.5017, 0.242, 0.2989], ["O", 0.2503, 0.9407, 0.9576], ["Zr", 0.5794, 0.4355, 0.8978], ["Ga", 0.4088, 0.463, 0.1223], ["O", 0.2952, 0.7236, 0.0297], ["O", 0.4976, 0.0413, 0.8544], ["Ga", 0.1221, 0.8071, 0.2645], ["Ga", 0.3701, 0.0027, 0.5834], ["Zr", 0.4277, 0.2062, 0.8253], ["Zr", 0.8578, 0.5888, 0.828], ["O", 0.6108, 0.2453, 0.8664], ["Ga", 0.9809, 0.2757, 0.7437], ["O", 0.9354, 0.1142, 0.7724], ["O", 0.8997, 0.9624, 0.1621], ["Zr", 0.8631, 0.8165, 0.0298], ["Zr", 0.8597, 0.9973, 0.6429], ["Ga", 0.1734, 0.8646, 0.6658], ["O", 0.8226, 0.8747, 0.5034], ["Zr", 0.1646, 0.3652, 0.9373], ["O", 0.2102, 0.1822, 0.2237], ["O", 0.8206, 0.1004, 0.4963], ["O", 0.0121, 0.857, 0.3749], ["O", 0.7257, 0.9592, 0.7621], ["O", 0.901, 0.6314, 0.4833], ["O", 0.1962, 0.9537, 0.2305], ["O", 0.6786, 0.7591, 0.3731], ["O", 0.346, 0.1417, 0.6766], ["O", 0.2846, 0.1862, 0.4529], ["O", 0.7778, 0.6828, 0.6892], ["O", 0.1886, 0.7455, 0.8118], ["O", 0.0615, 0.7491, 0.1225], ["O", 0.0367, 0.5232, 0.2943], ["O", 0.673, 0.9812, 0.2936], ["Zr", 0.1566, 0.0774, 0.3749], ["O", 0.6837, 0.5441, 0.3292], ["O", 0.7134, 0.9294, 0.0142], ["Zr", 0.4783, 0.4992, 0.6177], ["Zr", 0.1599, 0.5903, 0.6962], ["O", 0.8636, 0.3647, 0.4], ["O", 0.263, 0.3947, 0.0951], ["O", 0.8347, 0.163, 0.9951], ["O", 0.2776, 0.4361, 0.3286], ["O", 0.0892, 0.3126, 0.4027], ["O", 0.1608, 0.011, 0.7546], ["O", 0.2509, 0.7118, 0.2938], ["O", 0.5595, 0.594, 0.788], ["O", 0.1484, 0.2696, 0.7604], ["O", 0.0889, 0.1064, 0.0144], ["O", 0.2276, 0.9635, 0.512], ["Ga", 0.3791, 0.9258, 0.8537], ["Ga", 0.2533, 0.3529, 0.4697], ["O", 0.4365, 0.5924, 0.2174], ["O", 0.9859, 0.5467, 0.7054], ["O", 0.4171, 0.3475, 0.5311], ["O", 0.4387, 0.8484, 0.3502], ["Ga", 0.1491, 0.7929, 0.9715], ["O", 0.935, 0.3293, 0.6004], ["Ga", 0.9378, 0.2205, 0.4634], ["Ga", 0.4538, 0.2086, 0.4439], ["Zr", 0.8745, 0.351, 0.0395], ["Ga", 0.5901, 0.2418, 0.1678], ["O", 0.9772, 0.1045, 0.33], ["O", 0.167, 0.4679, 0.5562], ["O", 0.4354, 0.5978, 0.4803], ["O", 0.0048, 0.8849, 0.9303], ["Ga", 0.3406, 0.586, 0.355], ["O", 0.3491, 0.8842, 0.6945], ["O", 0.1339, 0.7247, 0.5731], ["Zr", 0.6874, 0.0842, 0.9175], ["Zr", 0.8528, 0.9705, 0.3455], ["O", 0.4222, 0.9591, 0.1263]]}, "structure_after_r2scan": {"lattice_angstrom": [[11.219, 0.029, -0.081], [0.029, 11.239, 0.003], [-0.081, 0.003, 11.167]], "sites_fractional": [["Ga", 0.9519, 0.1082, 0.1106], ["O", 0.5741, 0.7748, 0.1492], ["O", 0.5933, 0.1064, 0.0789], ["Ga", 0.7704, 0.4178, 0.276], ["O", 0.4507, 0.3809, 0.781], ["O", 0.5273, 0.3601, 0.073], ["O", 0.4558, 0.5424, 0.9849], ["Zr", 0.9942, 0.4705, 0.4711], ["O", 0.5056, 0.0584, 0.5074], ["O", 0.069, 0.1294, 0.5414], ["O", 0.7443, 0.2933, 0.1735], ["O", 0.0513, 0.4491, 0.068], ["O", 0.8334, 0.7198, 0.1786], ["O", 0.7594, 0.4519, 0.9049], ["Zr", 0.2666, 0.0687, 0.0904], ["Ga", 0.0491, 0.0274, 0.8702], ["Zr", 0.5807, 0.8931, 0.4373], ["O", 0.9493, 0.6447, 0.9691], ["Ga", 0.9747, 0.5956, 0.1407], ["Zr", 0.3927, 0.7804, 0.1841], ["O", 0.3419, 0.5983, 0.6995], ["Ga", 0.6832, 0.6772, 0.2316], ["Ga", 0.9753, 0.7746, 0.5194], ["O", 0.3057, 0.2051, 0.957], ["Zr", 0.6373, 0.7757, 0.7734], ["O", 0.2142, 0.5106, 0.865], ["O", 0.993, 0.881, 0.6502], ["O", 0.479, 0.7977, 0.8716], ["O", 0.9766, 0.3536, 0.885], ["Zr", 0.3742, 0.649, 0.8707], ["Zr", 0.1317, 0.3684, 0.2223], ["O", 0.6499, 0.4983, 0.5797], ["O", 0.597, 0.7869, 0.5918], ["O", 0.9866, 0.2616, 0.1565], ["Ga", 0.5963, 0.9489, 0.1407], ["Ga", 0.1772, 0.1444, 0.6634], ["O", 0.7534, 0.7301, 0.9055], ["Zr", 0.715, 0.6447, 0.5154], ["O", 0.8408, 0.4928, 0.1437], ["O", 0.5275, 0.2535, 0.3125], ["O", 0.2489, 0.9388, 0.9562], ["Zr", 0.579, 0.4331, 0.9022], ["Ga", 0.4098, 0.4652, 0.1246], ["O", 0.295, 0.7226, 0.0308], ["O", 0.4933, 0.0417, 0.8555], ["Ga", 0.1216, 0.8108, 0.2656], ["Ga", 0.3684, 0.0055, 0.5787], ["Zr", 0.4247, 0.2067, 0.8264], ["Zr", 0.8558, 0.5879, 0.8295], ["O", 0.6075, 0.2436, 0.8707], ["Ga", 0.979, 0.2761, 0.7424], ["O", 0.9364, 0.1131, 0.767], ["O", 0.9012, 0.9628, 0.1618], ["Zr", 0.8634, 0.8158, 0.0311], ["Zr", 0.8538, 0.9942, 0.6437], ["Ga", 0.1737, 0.8662, 0.6596], ["O", 0.817, 0.8754, 0.502], ["Zr", 0.1644, 0.3665, 0.9366], ["O", 0.2125, 0.1856, 0.2176], ["O", 0.8237, 0.0996, 0.4981], ["O", 0.006, 0.8514, 0.373], ["O", 0.7222, 0.9595, 0.7643], ["O", 0.9, 0.6289, 0.4849], ["O", 0.1911, 0.958, 0.2309], ["O", 0.6738, 0.7553, 0.3747], ["O", 0.3435, 0.1425, 0.6751], ["O", 0.2941, 0.1878, 0.443], ["O", 0.7768, 0.6829, 0.6898], ["O", 0.1897, 0.7453, 0.811], ["O", 0.0618, 0.75, 0.123], ["O", 0.0382, 0.5235, 0.2939], ["O", 0.6748, 0.9782, 0.2936], ["Zr", 0.1587, 0.0854, 0.3737], ["O", 0.6858, 0.5428, 0.3282], ["O", 0.7115, 0.9281, 0.0157], ["Zr", 0.4782, 0.5001, 0.6208], ["Zr", 0.1588, 0.5909, 0.6966], ["O", 0.868, 0.3611, 0.3937], ["O", 0.2646, 0.398, 0.0945], ["O", 0.834, 0.1609, 0.9921], ["O", 0.2787, 0.4377, 0.3292], ["O", 0.0949, 0.3105, 0.3991], ["O", 0.1596, 0.0092, 0.754], ["O", 0.2519, 0.7161, 0.2951], ["O", 0.5587, 0.593, 0.7902], ["O", 0.1472, 0.2706, 0.764], ["O", 0.0875, 0.1019, 0.0124], ["O", 0.2264, 0.9647, 0.506], ["Ga", 0.3763, 0.9258, 0.8512], ["Ga", 0.2556, 0.3529, 0.4702], ["O", 0.4357, 0.594, 0.2207], ["O", 0.9872, 0.5492, 0.7137], ["O", 0.4173, 0.3481, 0.5352], ["O", 0.4419, 0.8532, 0.3507], ["Ga", 0.1492, 0.7922, 0.9707], ["O", 0.9374, 0.3306, 0.5974], ["Ga", 0.9391, 0.2193, 0.4643], ["Ga", 0.4602, 0.2114, 0.4466], ["Zr", 0.8754, 0.3502, 0.039], ["Ga", 0.5915, 0.2399, 0.1689], ["O", 0.9772, 0.105, 0.3307], ["O", 0.1649, 0.4677, 0.555], ["O", 0.4347, 0.5983, 0.4829], ["O", 0.0026, 0.882, 0.9284], ["Ga", 0.3388, 0.5878, 0.3566], ["O", 0.3473, 0.8871, 0.6903], ["O", 0.1323, 0.7248, 0.5717], ["Zr", 0.6845, 0.082, 0.9188], ["Zr", 0.8547, 0.9705, 0.3447], ["O", 0.4201, 0.9577, 0.1264]]}, "run_times": ["r²SCAN and HSE06 on the channel's crystal in our DFT code (8 atoms): 279 s on 16 vCPUs (AMD EPYC).", "melt, quench and vibrations of the glass with PET-MAD, 6 runs (110 atoms): 1,661 to 1,994 s each on 4 vCPUs (AMD EPYC).", "r²SCAN relaxation of the glass in our DFT code, 6 runs (110 atoms): 145 to 671 s each on 16 vCPUs (AMD EPYC, Intel Xeon).", "levels of the glass in our DFT code, once with HSE06 and twice with dielectric-dependent PBE0, 6 runs (110 atoms): 253 to 833 s each on 16 vCPUs (AMD EPYC, Intel Xeon).", "melt and quench of the insulator on the channel with PET-MAD, 10 runs (254 atoms): 651 to 1,298 s each on 16 vCPUs (AMD EPYC, Intel Xeon).", "r²SCAN relaxation of the stack in our DFT code, 10 runs (254 atoms): 235 to 556 s each on 16 vCPUs (AMD EPYC, Intel Xeon)."]}